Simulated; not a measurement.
{"formula": "Zr7As4", "space_group": "C2/m", "property": "electric field gradients and quadrupole couplings", "method": {"name": "r²SCAN", "program": "dft", "known_error": "In our tests on 74 crystals, 83 quadrupole couplings of various elements lay typically 10% from the measured ones, and within 25% four times in five, though small ones can be far off."}, "notes": ["The gradients are for atoms at rest. Vzz is the tensor's principal value of largest size. A coupling is the size of eQVzz/h, for the isotope's tabulated quadrupole moment Q (Stone, IAEA, INDC(NDS)-0833, 2021). A site's number counts its element's sites in the structure's order."], "caution": "Some of these results are doubtful; see the notes after them.", "structure": {"cell": {"a": 16.261, "b": 3.703, "c": 15.118, "beta": 104.88}, "sites": [["Zr", "2a", 0, 0, 0], ["Zr", "2d", 0, 0.5, 0.5], ["Zr", "4i", 0.0031, 0, 0.6642], ["Zr", "4i", 0.1793, 0, 0.5435], ["Zr", "4i", 0.1953, 0, 0.3082], ["Zr", "4i", 0.2056, 0, 0.7962], ["Zr", "4i", 0.3384, 0, 0.0325], ["Zr", "4i", 0.4299, 0, 0.8336], ["As", "4i", 0.062, 0, 0.8503], ["As", "4i", 0.1781, 0, 0.1088], ["As", "4i", 0.3698, 0, 0.34], ["As", "4i", 0.3729, 0, 0.6002]], "relaxed_in": "r²SCAN", "starting_structure": "a calculated one from the Materials Project"}, "values": {"sites": {"Zr1": {"Vzz_1e21_V_per_m2": 8.28, "asymmetry": 0.34, "isotope": "91Zr", "quadrupole_coupling_size_MHz": 35.2, "highest_NQR_line_MHz": 10.3}, "Zr2": {"Vzz_1e21_V_per_m2": -6.56, "asymmetry": 0.65, "isotope": "91Zr", "quadrupole_coupling_size_MHz": 27.9, "highest_NQR_line_MHz": 7.83}, "Zr3": {"Vzz_1e21_V_per_m2": 6.98, "asymmetry": 0.36, "isotope": "91Zr", "quadrupole_coupling_size_MHz": 29.7, "highest_NQR_line_MHz": 8.7}, "Zr4": {"Vzz_1e21_V_per_m2": 0.88, "asymmetry": 0.16, "isotope": "91Zr", "quadrupole_coupling_size_MHz": 3.75, "highest_NQR_line_MHz": 1.12}, "Zr5": {"Vzz_1e21_V_per_m2": 4.21, "asymmetry": 0.01, "isotope": "91Zr", "quadrupole_coupling_size_MHz": 17.9, "highest_NQR_line_MHz": 5.37}, "Zr6": {"Vzz_1e21_V_per_m2": 6.67, "asymmetry": 0.82, "isotope": "91Zr", "quadrupole_coupling_size_MHz": 28.4, "highest_NQR_line_MHz": 7.74}, "Zr7": {"Vzz_1e21_V_per_m2": 1.86, "asymmetry": 0.56, "isotope": "91Zr", "quadrupole_coupling_size_MHz": 7.91, "highest_NQR_line_MHz": 2.25}, "Zr8": {"Vzz_1e21_V_per_m2": 5.81, "asymmetry": 0.42, "isotope": "91Zr", "quadrupole_coupling_size_MHz": 24.7, "highest_NQR_line_MHz": 7.18}, "As1": {"Vzz_1e21_V_per_m2": -4.31, "asymmetry": 0.04, "Vzz_axis": "towards a neighbouring Zr", "isotope": "75As", "quadrupole_coupling_size_MHz": 32.4, "highest_NQR_line_MHz": 16.2}, "As2": {"Vzz_1e21_V_per_m2": 4.92, "asymmetry": 0.95, "Vzz_axis": "at 74° to its shortest bond (to Zr)", "isotope": "75As", "quadrupole_coupling_size_MHz": 37.0, "highest_NQR_line_MHz": 21.1}, "As3": {"Vzz_1e21_V_per_m2": -0.58, "asymmetry": 0.56, "Vzz_axis": "at 67° to its shortest bond (to Zr)", "isotope": "75As", "quadrupole_coupling_size_MHz": 4.33, "highest_NQR_line_MHz": 2.28}, "As4": {"Vzz_1e21_V_per_m2": 5.59, "asymmetry": 0.96, "Vzz_axis": "at 82° to its shortest bond (to Zr)", "isotope": "75As", "quadrupole_coupling_size_MHz": 42.0, "highest_NQR_line_MHz": 24.0}}}, "ground_state": {"method": "r²SCAN", "program": "dft", "energy_above_hull_meV_per_atom": 0, "magnetic_order": "none"}, "notes_on_the_results": {"notes": ["By Löwdin's projections, As1's p orbital along the axis of Vzz holds 1.30 electrons, and the two across it 1.29 each on average; As2's p orbital along the axis of Vzz holds 1.27 electrons, and the two across it 1.28 each on average; As4's p orbital along the axis of Vzz holds 1.27 electrons, and the two across it 1.28 each on average. These counts move charge from anions to cations, so they compare only between sites with like neighbours, and to about 0.03 electron. In our tests an imbalance of under 0.2 electron followed the gradient poorly.", "At Zr1, Zr2, Zr3, Zr4, Zr5, Zr6, Zr7 and Zr8, a coarser mesh of k-points may change the gradient by up to a quarter, or by 0.04 × 10²¹ V/m² where it is small.", "Where the asymmetry is near 1, Vzz's sign and axis say little."]}, "run_times": {"this_property": ["r²SCAN single point with electric field gradients, 2 runs (22 atoms): 28 s (225 k-points) and 68 s (480 k-points) on 16 vCPUs (AMD EPYC).", "r²SCAN single point (22 atoms, 225 k-points): 44 s on 16 vCPUs (AMD EPYC).", "Together these used 37 vCPU-minutes."]}}